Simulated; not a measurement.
{"formula": "Lu2Co(SO4)2(TeO3)2", "space_group": "P-1", "property": "infrared spectrum", "method": {"name": "r²SCAN+U (U = 2.3 eV on Co), from the harmonic vibrations at Γ and the Born charges, with those charges from Berry phases, and with the electronic permittivity in HSE06", "program": "dft", "known_error": "In our tests of r²SCAN on 200 measured infrared and Raman lines of 41 crystals, half of the frequencies were within 1.6% and nine in ten within 7%, soft ones worst, but no intensity was compared with a measurement; none of those tests was on a magnet."}, "notes": ["In our tests HSE06's electronic permittivity was 5% below the measured one in MnO, and 7 to 25% below PBEsol+U's in four oxides.", "By symmetry, the optical modes are 30Ag, seen in Raman spectra alone; and 30Au, seen in infrared spectra alone.", "Only a few kinds of bond are examined in naming a mode's motion, so it may also stretch others.", "The lines are at their harmonic, transverse frequencies. Stability away from Γ wasn't calculated. Intensities are areas, averaged over directions and for a mole of the formula as it's written. A relative one has the largest as 100, and is null where symmetry forbids the line. Only the main shares of the kinetic energy are given.", "The values leave out spin–orbit coupling.", "The remaining notes are on the crystal's structure and ground state.", "In our tests on oxides, the gap in r²SCAN with a U missed measured ones by 0.5 eV on average, and was about as often too wide as too narrow.", "r²SCAN+U can choose the wrong magnetic order, or give one to a crystal that really has none."], "caution": "Some of these results are doubtful; see the notes after them.", "structure": {"cell": {"a": 5.41, "b": 8.063, "c": 8.006, "alpha": 112.52, "beta": 107, "gamma": 96.84}, "sites": [["Lu", "2i", 0.3363, 0.2677, 0.4703], ["Co", "1a", 0, 0, 0], ["Te", "2i", 0.3684, 0.7317, 0.8492], ["S", "2i", 0.0865, 0.7853, 0.2765], ["O", "2i", 0.037, 0.2179, 0.9159], ["O", "2i", 0.052, 0.7984, 0.7609], ["O", "2i", 0.1227, 0.3115, 0.6833], ["O", "2i", 0.2075, 0.9775, 0.4299], ["O", "2i", 0.2997, 0.6856, 0.2745], ["O", "2i", 0.3697, 0.5707, 0.6063], ["O", "2i", 0.4014, 0.083, 0.166]], "relaxed_in": "r²SCAN+U (U = 2.3 eV on Co)", "starting_structure": "a calculated one from the Materials Project"}, "values": {"infrared_active_lines": 30, "strongest_line_cm-1": 1147, "its_intensity_km_per_mol": 2313, "total_intensity_km_per_mol": 14794, "highest_polar_longitudinal_frequency_cm-1": 1216, "lines": [{"frequency_cm-1": 63, "symmetry": "Ag", "relative_intensity": null, "raman_active": true, "kinetic_energy": "Lu 43%, Te 31%, O 23%"}, {"frequency_cm-1": 80, "symmetry": "Au", "relative_intensity": 1, "raman_active": false, "kinetic_energy": "O 57%, Te 18%"}, {"frequency_cm-1": 82, "symmetry": "Ag", "relative_intensity": null, "raman_active": true, "kinetic_energy": "Lu 51%, Te 30%, O 17%"}, {"frequency_cm-1": 83, "symmetry": "Ag", "relative_intensity": null, "raman_active": true, "kinetic_energy": "Te 46%, O 27%, Lu 23%"}, {"frequency_cm-1": 101, "symmetry": "Au", "relative_intensity": 3, "raman_active": false, "kinetic_energy": "O 44%, Te 32%"}, {"frequency_cm-1": 108, "symmetry": "Ag", "relative_intensity": null, "raman_active": true, "kinetic_energy": "O 78%", "motion": "turns SO₄ groups"}, {"frequency_cm-1": 123, "symmetry": "Au", "relative_intensity": 0, "raman_active": false, "kinetic_energy": "O 50%, Lu 22%"}, {"frequency_cm-1": 124, "symmetry": "Au", "relative_intensity": 4, "raman_active": false, "kinetic_energy": "O 45%, Lu 36%"}, {"frequency_cm-1": 127, "symmetry": "Ag", "relative_intensity": null, "raman_active": true, "kinetic_energy": "Lu 47%, Te 27%, O 23%"}, {"frequency_cm-1": 140, "symmetry": "Au", "relative_intensity": 7, "raman_active": false, "kinetic_energy": "O 54%, Co 20%, Lu 16%"}, {"frequency_cm-1": 150, "symmetry": "Ag", "relative_intensity": null, "raman_active": true, "kinetic_energy": "Te 38%, O 30%, Lu 26%"}, {"frequency_cm-1": 150, "symmetry": "Au", "relative_intensity": 3, "raman_active": false, "kinetic_energy": "Te 36%, O 34%, Lu 19%"}, {"frequency_cm-1": 151, "symmetry": "Ag", "relative_intensity": null, "raman_active": true, "kinetic_energy": "O 53%, S 19%, Te 17%"}, {"frequency_cm-1": 155, "symmetry": "Ag", "relative_intensity": null, "raman_active": true, "kinetic_energy": "O 58%, Te 17%"}, {"frequency_cm-1": 167, "symmetry": "Au", "relative_intensity": 7, "raman_active": false, "kinetic_energy": "O 43%, Co 19%, Te 17%"}, {"frequency_cm-1": 177, "symmetry": "Au", "relative_intensity": 3, "raman_active": false, "kinetic_energy": "O 44%, Co 36%"}, {"frequency_cm-1": 181, "symmetry": "Ag", "relative_intensity": null, "raman_active": true, "kinetic_energy": "Lu 34%, O 33%, Te 25%"}, {"frequency_cm-1": 195, "symmetry": "Ag", "relative_intensity": null, "raman_active": true, "kinetic_energy": "O 78%, S 16%"}, {"frequency_cm-1": 203, "symmetry": "Au", "relative_intensity": 8, "raman_active": false, "kinetic_energy": "O 59%, Co 19%"}, {"frequency_cm-1": 218, "symmetry": "Ag", "relative_intensity": null, "raman_active": true, "kinetic_energy": "O 79%"}, {"frequency_cm-1": 218, "symmetry": "Au", "relative_intensity": 2, "raman_active": false, "kinetic_energy": "O 53%, Co 23%"}, {"frequency_cm-1": 228, "symmetry": "Au", "relative_intensity": 22, "raman_active": false, "kinetic_energy": "O 65%, Lu 16%"}, {"frequency_cm-1": 229, "symmetry": "Ag", "relative_intensity": null, "raman_active": true, "kinetic_energy": "O 95%"}, {"frequency_cm-1": 240, "symmetry": "Au", "relative_intensity": 21, "raman_active": false, "kinetic_energy": "O 59%, Co 28%"}, {"frequency_cm-1": 240, "symmetry": "Ag", "relative_intensity": null, "raman_active": true, "kinetic_energy": "O 78%, Lu 16%", "motion": "turns SO₄ groups"}, {"frequency_cm-1": 247, "symmetry": "Au", "relative_intensity": 5, "raman_active": false, "kinetic_energy": "O 76%"}, {"frequency_cm-1": 258, "symmetry": "Au", "relative_intensity": 13, "raman_active": false, "kinetic_energy": "O 59%, Co 30%"}, {"frequency_cm-1": 268, "symmetry": "Ag", "relative_intensity": null, "raman_active": true, "kinetic_energy": "O 77%, Te 21%"}, {"frequency_cm-1": 286, "symmetry": "Au", "relative_intensity": 11, "raman_active": false, "kinetic_energy": "O 56%, Co 31%"}, {"frequency_cm-1": 300, "symmetry": "Ag", "relative_intensity": null, "raman_active": true, "kinetic_energy": "O 95%"}, {"frequency_cm-1": 366, "symmetry": "Ag", "relative_intensity": null, "raman_active": true, "kinetic_energy": "O 91%"}, {"frequency_cm-1": 398, "symmetry": "Au", "relative_intensity": 8, "raman_active": false, "kinetic_energy": "O 90%"}, {"frequency_cm-1": 419, "symmetry": "Au", "relative_intensity": 12, "raman_active": false, "kinetic_energy": "O 86%"}, {"frequency_cm-1": 428, "symmetry": "Ag", "relative_intensity": null, "raman_active": true, "kinetic_energy": "O 96%"}, {"frequency_cm-1": 446, "symmetry": "Au", "relative_intensity": 3, "raman_active": false, "kinetic_energy": "O 100%", "motion": "bends SO₄ groups"}, {"frequency_cm-1": 459, "symmetry": "Ag", "relative_intensity": null, "raman_active": true, "kinetic_energy": "O 99%", "motion": "bends SO₄ groups"}, {"frequency_cm-1": 464, "symmetry": "Au", "relative_intensity": 4, "raman_active": false, "kinetic_energy": "O 98%", "motion": "bends SO₄ groups"}, {"frequency_cm-1": 469, "symmetry": "Ag", "relative_intensity": null, "raman_active": true, "kinetic_energy": "O 98%", "motion": "bends SO₄ groups"}, {"frequency_cm-1": 474, "symmetry": "Ag", "relative_intensity": null, "raman_active": true, "kinetic_energy": "O 95%"}, {"frequency_cm-1": 487, "symmetry": "Au", "relative_intensity": 31, "raman_active": false, "kinetic_energy": "O 85%"}, {"frequency_cm-1": 593, "symmetry": "Ag", "relative_intensity": null, "raman_active": true, "kinetic_energy": "O 75%, S 25%", "motion": "bends SO₄ groups"}, {"frequency_cm-1": 593, "symmetry": "Au", "relative_intensity": 7, "raman_active": false, "kinetic_energy": "O 74%, S 26%", "motion": "bends SO₄ groups"}, {"frequency_cm-1": 604, "symmetry": "Au", "relative_intensity": 11, "raman_active": false, "kinetic_energy": "O 75%, S 24%", "motion": "bends SO₄ groups"}, {"frequency_cm-1": 604, "symmetry": "Ag", "relative_intensity": null, "raman_active": true, "kinetic_energy": "O 75%, S 25%", "motion": "bends SO₄ groups"}, {"frequency_cm-1": 648, "symmetry": "Au", "relative_intensity": 49, "raman_active": false, "kinetic_energy": "O 80%, S 16%", "motion": "bends SO₄ groups"}, {"frequency_cm-1": 655, "symmetry": "Au", "relative_intensity": 21, "raman_active": false, "kinetic_energy": "O 86%", "motion": "stretches Te–O"}, {"frequency_cm-1": 655, "symmetry": "Ag", "relative_intensity": null, "raman_active": true, "kinetic_energy": "O 79%, S 20%", "motion": "bends SO₄ groups"}, {"frequency_cm-1": 669, "symmetry": "Ag", "relative_intensity": null, "raman_active": true, "kinetic_energy": "O 91%", "motion": "stretches Te–O"}, {"frequency_cm-1": 707, "symmetry": "Au", "relative_intensity": 73, "raman_active": false, "kinetic_energy": "O 92%", "motion": "stretches Te–O"}, {"frequency_cm-1": 724, "symmetry": "Ag", "relative_intensity": null, "raman_active": true, "kinetic_energy": "O 92%", "motion": "stretches Te–O"}, {"frequency_cm-1": 774, "symmetry": "Au", "relative_intensity": 20, "raman_active": false, "kinetic_energy": "O 94%", "motion": "stretches Te–O"}, {"frequency_cm-1": 793, "symmetry": "Ag", "relative_intensity": null, "raman_active": true, "kinetic_energy": "O 95%", "motion": "stretches Te–O"}, {"frequency_cm-1": 1017, "symmetry": "Au", "relative_intensity": 0, "raman_active": false, "kinetic_energy": "O 99%", "motion": "stretches S–O symmetrically"}, {"frequency_cm-1": 1020, "symmetry": "Ag", "relative_intensity": null, "raman_active": true, "kinetic_energy": "O 99%", "motion": "stretches S–O symmetrically"}, {"frequency_cm-1": 1089, "symmetry": "Au", "relative_intensity": 95, "raman_active": false, "kinetic_energy": "O 57%, S 43%", "motion": "stretches S–O antisymmetrically"}, {"frequency_cm-1": 1090, "symmetry": "Ag", "relative_intensity": null, "raman_active": true, "kinetic_energy": "O 57%, S 43%", "motion": "stretches S–O antisymmetrically"}, {"frequency_cm-1": 1114, "symmetry": "Au", "relative_intensity": 97, "raman_active": false, "kinetic_energy": "O 56%, S 44%", "motion": "stretches S–O antisymmetrically"}, {"frequency_cm-1": 1114, "symmetry": "Ag", "relative_intensity": null, "raman_active": true, "kinetic_energy": "O 56%, S 44%", "motion": "stretches S–O antisymmetrically"}, {"frequency_cm-1": 1147, "symmetry": "Au", "relative_intensity": 100, "raman_active": false, "kinetic_energy": "O 59%, S 41%", "motion": "stretches S–O antisymmetrically"}, {"frequency_cm-1": 1151, "symmetry": "Ag", "relative_intensity": null, "raman_active": true, "kinetic_energy": "O 57%, S 43%", "motion": "stretches S–O antisymmetrically"}]}, "ground_state": {"method": "r²SCAN+U", "program": "dft", "energy_above_hull_meV_per_atom": 0, "magnetic_order": "ferromagnetic", "kind_of_order_is_decided_in_this_method": false}, "notes_on_the_results": {"notes": ["The second strongest line, at 1114 cm⁻¹, is 97% as strong as the strongest, so a small error could make them change places.", "The Born charges, as means over directions and each element's atoms, are 4.05 for Lu, 2.21 for Co, 3.33 for Te, 4.05 for S and −1.79 for O. A line's dipole needn't follow from the mean Born charges, since their principal values run from 2.23 to 4.09 for Te and from −3.36 to −0.80 for O.", "The remaining notes are on the crystal's structure and ground state.", "The magnetic order is undecided, since the lowest states are too close to rank with confidence.", "The gap depends on the order: in r²SCAN+U and on the same k-points, another state, with opposed spins and no net moment, has a gap that is 0.11 eV wider."]}, "run_times": {"this_property": ["r²SCAN+U finite-difference Γ-point phonons with their ground state (21 atoms, 45 k-points, spin-polarised): 39 min on 16 vCPUs (AMD EPYC).", "r²SCAN+U single point with Berry-phase polarisation, 64 runs (21 atoms, 45 k-points, spin-polarised): 13 to 67 s each on 16 vCPUs, summing to 28 min.", "HSE06 single point (21 atoms, 12 k-points, spin-polarised): 4.8 min on 16 vCPUs (AMD EPYC).", "HSE06 DFPT permittivity and Born charges with their ground state (21 atoms, 12 k-points, further k-points of its own for the field's response, spin-polarised): 9.6 min on 32 vCPUs (Intel Xeon).", "Together these used 24 vCPU-hours."]}}